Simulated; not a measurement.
{"formula": "BaMgPt2In", "space_group": "I-4m2", "property": "relaxed structure and formation energy", "method": {"name": "r²SCAN", "program": "our DFT code", "known_error": "On alloys and other crystals with few anions or none in our tests, it missed measured formation enthalpies by 0.05 eV per atom and volumes by 1.5% on average. Its competing phases and elements may have used any of our builds. Put on one zero, their energies agreed within 0.13 meV per atom in nine of ten, but about one magnetic run in fifty ended in another state."}, "notes": ["A learned potential took the relaxation's first steps, and DFT finished it. No distortion of lower symmetry was looked for, except any that an order of spins or orbitals brings, so the crystal may be unstable against one.", "The values with spin–orbit coupling rest on a further run, with no atom moved. All the others leave it out. In our tests on six compounds, our DFT code and VASP differed by 0.01 eV per atom on average in the coupling's effect on the formation energy.", "The hull is built from a list of measured and predicted phases of these elements, in the same method. Most of those were relaxed by a learned potential and then loosely by DFT, which in a few left the potential's cell as it was.", "In our tests the cohesive energies of 22 transition metals missed by 0.4 eV per atom on average, and a compound carries its elements' errors in proportion.", "The states at the Fermi level are averaged over about 0.1 eV.", "The formation energy is relative to bcc Ba, hcp Mg, fcc Pt and tetragonal In.", "Our list of phases has no other structure of this formula, so none was compared."], "values": {"formation_energy_eV_per_atom": -0.833, "energy_above_hull_meV_per_atom": 27, "cohesive_energy_eV_per_atom": 4.33, "band_gap_eV": 0.0, "states_at_fermi_level_per_eV_per_atom": 0.46, "unenhanced_sommerfeld_coefficient_mJ_per_K2_per_mol_of_atoms": 1.08, "density_g_per_cm3": 9.45, "volume_Å3_per_atom": 23.44, "magnetic_order": "none", "formation_energy_with_spin_orbit_eV_per_atom": -0.8, "band_gap_with_spin_orbit_eV": 0.0, "states_at_fermi_level_with_spin_orbit_per_eV_per_atom": 0.46, "dimensions_of_bonding": 3, "is_polar": false, "nearest_neighbours_Å": {"Pt–Pt": 2.72, "Mg–Pt": 2.75, "Pt–In": 2.75, "Ba–Pt": 3.41}, "neighbours": {"Ba": "8 Pt at 3.41 Å, 4 Mg at 3.72 Å and 4 In at 3.72 Å", "Mg": "4 Pt at 2.75 Å, 4 In at 3.13 Å and 4 Ba at 3.72 Å [distorted cuboctahedron]", "Pt": "1 Pt at 2.72 Å, 2 Mg at 2.75 Å, 2 In at 2.75 Å and 4 Ba at 3.41 Å", "In": "4 Pt at 2.75 Å, 4 Mg at 3.13 Å and 4 Ba at 3.72 Å [distorted cuboctahedron]"}, "lowest_mixture_of_other_formulas": [{"formula": "BaPtIn", "space_group": "P2_13", "share_of_atoms": 0.6, "formation_energy_eV_per_atom": -0.826, "structure_is_from": "Alexandria"}, {"formula": "MgPt", "space_group": "P4/mmm", "share_of_atoms": 0.4, "formation_energy_eV_per_atom": -0.912, "structure_is_by_analogy": true}], "energy_above_that_mixture_meV_per_atom": 27}, "structure": {"cell": {"a": 4.429, "c": 11.947}, "sites": [["Ba", "2a", 0, 0, 0], ["Mg", "2c", 0, 0.5, 0.25], ["Pt", "4e", 0, 0, 0.3861], ["In", "2d", 0, 0.5, 0.75]], "relaxed_in": "r²SCAN", "before_relaxation": {"source": "a calculated one from the Open Quantum Materials Database", "space_group": "I-4m2", "cell": {"a": 4.495, "c": 11.852}, "sites": [["Ba", "2a", 0, 0, 0], ["Mg", "2c", 0, 0.5, 0.25], ["Pt", "4e", 0, 0, 0.3853], ["In", "2d", 0, 0.5, 0.75]]}}, "notes_on_the_results": {"notes": ["No lower state came from starting with parallel or opposed spins."]}, "run_times": {"relaxation_and_ground_state": ["The learned potential PET-MAD, first guess at the structure, which DFT may not use (5 atoms): 15 s on 4 vCPUs (AMD EPYC).", "Our DFT code, r²SCAN single point, 11 runs: from 9 s (5 atoms, 256 k-points, light settings) to 20 s (10 atoms, 128 k-points, spin-polarised, light settings) on 4 vCPUs (AMD EPYC), summing to 2.9 min.", "Our DFT code, r²SCAN relaxation (5 atoms, 400 k-points, 4 steps): 20 s on 4 vCPUs (AMD EPYC).", "Our DFT code, r²SCAN single point with band energies (5 atoms, 400 k-points, bands at 172 k-points): 25 s on 4 vCPUs (AMD EPYC).", "Our DFT code, r²SCAN single point with density of states (5 atoms, 147 k-points, 1,176-point k-mesh for the density of states): 24 s on 4 vCPUs (AMD EPYC).", "Our DFT code, r²SCAN+SOC single point with density of states (5 atoms, 147 k-points, 1,176-point k-mesh for the density of states): 17 s on 16 vCPUs (AMD EPYC).", "Together these used 22 vCPU-minutes."]}}